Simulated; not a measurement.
{"formula": "BaSn5", "space_group": "P6/mmm", "property": "sound speeds, the Debye temperature, and rough estimates of the thermal conductivity", "method": {"name": "Christoffel's equation for sound, starting from the crystal as relaxed in r²SCAN", "program": "VASP 6.6.1", "run_in": "r²SCAN", "by_quantity": ["Debye temperature, longitudinal speed of sound, transverse speed of sound: r²SCAN, from the elastic constants"], "in_general": "The elastic constants, from strained cells in the ground state's own method, give the speeds and the Debye temperature. Cahill's model gives the conductivity of a glass, and Slack's formula a rough one for the crystal, with no scattering calculated and the anharmonicity guessed from Poisson's ratio. In our test on 51 measured crystals, with r²SCAN's elastic constants, Slack's was typically off by a factor of 2.6, either way. The ground state's own program gives the stresses. Our own scripts fit the elastic constants to them, and apply the published formulas."}, "structure": {"cell": {"a": 5.414, "c": 7.216}, "sites": [["Ba", "1a", 0, 0, 0], ["Sn", "1b", 0, 0, 0.5], ["Sn", "4h", "1/3", "2/3", 0.2946]], "relaxed_in": "r²SCAN", "starting_structure": "a calculated one from the Materials Project"}, "values": {"longitudinal_sound_speed_of_a_polycrystal_in_km/s": 2.95, "shear_sound_speed_of_a_polycrystal_in_km/s": 1.47, "Debye_mean_of_the_sound_speeds_in_km/s": 1.59, "highest_sound_speed_in_any_direction_in_km/s": 3.11, "lowest_sound_speed_in_any_direction_in_km/s": 1.04, "acoustic_impedance_of_a_polycrystal_in_MRayl": 19.6, "Debye_temperature_from_the_elastic_constants_in_K": 152, "least_lattice_thermal_conductivity_at_300_K_by_Cahill's_model_in_W/(m_K)": 0.33, "lattice_thermal_conductivity_at_300_K_by_Slack's_formula_in_W/(m_K)": null}, "notes_on_the_results": {"notes": ["Sound, from the elastic constants by VASP's r²SCAN: in a polycrystal 2.95 km/s lengthwise and 1.47 in shear, from a bulk modulus of 38.7 GPa, a shear modulus of 14.3 GPa and a density of 6.63 g/cm³. Its acoustic impedance is 19.6 MRayl.", "The three waves' speeds in km/s are 3.10, 1.72 and 1.04 along a; 3.11, 1.72 and 1.72 along c. Over all directions they range from 1.04 to 3.11.", "Debye temperature: 152 K, from a mean speed of 1.59 km/s, which is over the single crystal's directions and weights the slowest waves most.", "Cahill's model gives 0.33 W/(m K) at 300 K for the conductivity that its lattice would have as a glass, which is roughly the least that it could have.", "In r²SCAN it is a metal, whose electrons carry and scatter heat, so Slack's estimate is left out."]}, "run_times": {"this_calculation": ["The learned potential PET-OMat, finite-difference Hessian to precondition DFT's relaxation, 4 runs (6 atoms): 11 to 13 s each on 4 vCPUs (AMD EPYC), summing to 47 s.", "VASP, r²SCAN relaxation in a fixed cell for the elastic constants, 2 runs (6 atoms, 1,690 k-points): 9.8 min (3 steps) and 18 min (4 steps) on 16 vCPUs.", "VASP, r²SCAN relaxation in a fixed cell for the elastic constants, 2 runs (6 atoms, 1,690 k-points): 23 min (3 steps) and 29 min (4 steps) on 32 vCPUs.", "Together these used 35 vCPU-hours."]}}